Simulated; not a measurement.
{"formula": "RhPd3Sn2", "space_group": "Pmc2_1", "property": "Mössbauer parameters", "of": {"nucleus": "119Sn"}, "method": {"name": "r²SCAN", "program": "dft", "known_error": "In our tests its isomer shifts missed 27 measured ones by 0.12 mm/s on average, and its splittings were typically a quarter off, and too large for tin(II)."}, "notes": ["The parameters are for atoms at rest. Velocities are for the γ ray of 23.87 keV. The splitting has the sign of eQVzz, for the excited level's tabulated quadrupole moment Q of −132 mb (Stone, IAEA, INDC(NDS)-0833, 2021). A site's number counts its element's sites in the structure's order.", "The isomer shift is against CaSnO₃ or SnO₂, from the density at the nucleus by a straight line that is fitted to the measured shifts of 27 sites. How well it ranks similar crystals hasn't been tested.", "Spin–orbit coupling is left out, which can move the gradients at and beside Sn. In our tests it moved some heavy elements' by next to nothing, and Bi's in Bi₂Se₃ by over half."], "values": {"sites": {"Sn1": {"isomer_shift_mm_per_s": 1.51, "quadrupole_splitting_mm_per_s": -1.01, "Vzz_1e21_V_per_m2": 12.0, "asymmetry": 0.32, "Vzz_axis": "at 62° to its shortest bond (to Pd)"}, "Sn2": {"isomer_shift_mm_per_s": 1.53, "quadrupole_splitting_mm_per_s": -0.89, "Vzz_1e21_V_per_m2": 10.3, "asymmetry": 0.52, "Vzz_axis": "at 78° to its shortest bond (to Pd)"}}, "mean_isomer_shift_mm_per_s": 1.52}, "structure": {"cell": {"a": 4.206, "b": 8.188, "c": 5.765}, "sites": [["Pd", "2a", 0, 0.0406, 0], ["Pd", "2a", 0, 0.3126, 0.4062], ["Pd", "2b", 0.5, 0.1851, 0.7216], ["Rh", "2b", 0.5, 0.4566, 0.1167], ["Sn", "2a", 0, 0.3668, 0.861], ["Sn", "2b", 0.5, 0.1439, 0.2575]], "relaxed_in": "r²SCAN", "starting_structure": "a guess, made by putting other elements into a known structure and scaling its cell"}, "ground_state": {"method": "r²SCAN", "program": "dft", "energy_above_hull_meV_per_atom": 2, "magnetic_order": "none"}, "notes_on_the_results": {"notes": ["By Löwdin's projections, Sn1's valence shell holds 1.34 s and 2.64 p electrons, of which the p orbital along the axis of Vzz holds 0.81 electrons, and the two across it 0.92 each on average; Sn2's valence shell holds 1.34 s and 2.68 p electrons, of which the p orbital along the axis of Vzz holds 0.82 electrons, and the two across it 0.93 each on average. These counts move charge from anions to cations, so they compare only between sites with like neighbours, and to about 0.03 electron. In our tests an imbalance of under 0.2 electron followed the gradient poorly. In a few test crystals an s electron was worth about +3.6 mm/s of shift, and a p electron −0.4."]}, "run_times": {"this_property": ["r²SCAN single point with electric field gradients, 2 runs (12 atoms): 19 s (972 k-points) and 25 s (480 k-points) on 16 vCPUs.", "r²SCAN single point (12 atoms, 480 k-points): 21 s on 16 vCPUs (AMD EPYC).", "Together these used 17 vCPU-minutes."]}}